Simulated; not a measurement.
{"formula": "EuPO4", "space_group": "P2_1/c", "property": "relaxed structure and ground state", "method": {"name": "PBE+D3", "program": "dft", "in_general": "The crystal is relaxed with density functional theory in a plane-wave PAW code, using PBE+D3, with spin. That is PBE, a GGA functional, with the D3(BJ) correction for dispersion forces. DFT starts from a learned potential's guess (PET-MAD or PET-OMat) where that lies near the starting structure, and from the starting structure too where the guess goes far. A few collinear magnetic orders are tried wherever a moment survives, and the relaxation keeps the starting symmetry unless such an order lowers it. All this is at 0 K, for perfectly ordered crystals, without zero-point energy, spin–orbit coupling or a Hubbard U.", "caveats": ["The ground state's runs didn't search the filling of the open d or f shell, so a state of lower energy, perhaps with a gap, may have been missed."]}, "caution": "Some of these results are doubtful; see the notes after them.", "values": {"volume_Å3_per_atom": 12.06, "density_g_per_cm3": 5.67, "formation_energy_eV_per_atom": -2.779, "band_gap_eV": 0.0, "magnetic_order": "ferromagnetic", "net_spin_moment_μB_per_formula_unit": 6.0, "largest_atomic_spin_moment_μB": 6.06}, "structure": {"cell": {"a": 6.394, "b": 6.941, "c": 8.086, "beta": 126.23}, "sites": [["Eu", "4e", 0.1825, 0.1587, 0.2819], ["P", "4e", 0.3093, 0.6632, 0.1961], ["O", "4e", 0.1176, 0.6639, 0.6161], ["O", "4e", 0.189, 0.5052, 0.2514], ["O", "4e", 0.3379, 0.6035, 0.0257], ["O", "4e", 0.409, 0.2126, 0.1231]], "relaxed_in": "PBE+D3", "starting_structure": "a measured one from the Crystallography Open Database", "before_relaxation": {"space_group": "P2_1/c", "cell": {"a": 6.349, "b": 6.862, "c": 8.017, "beta": 126.26}, "sites": [["Eu", "4e", 0.1839, 0.156, 0.2815], ["P", "4e", 0.3101, 0.6615, 0.1971], ["O", "4e", 0.1184, 0.665, 0.6167], ["O", "4e", 0.1896, 0.5012, 0.2487], ["O", "4e", 0.3373, 0.6022, 0.0257], ["O", "4e", 0.4085, 0.2135, 0.1204]]}}, "measured": ["Measured at an unlisted temperature: a = 6.349 Å, b = 6.862 Å, c = 8.017 Å and β = 126.26° (Ni et al., American Mineralogist 80, 21, 1995; COD 9001652). The relaxed volume is 2.8% larger. In the measured cell, the relaxed fractional coordinates put every atom within 0.04 Å of its measured place."], "notes_on_the_results": {"notes": ["Relaxed EuPO₄: space group P2_1/c, 24 atoms in the primitive cell, 12.06 Å³ per atom, 5.67 g/cm³", "Neighbours: Eu has 9 O at 2.40 to 2.78 Å [1 more O at 3.19 Å]. P has 4 O (1 at 1.54, 2 at 1.55 and 1 at 1.56 Å). O1 has 1 P at 1.56 Å and 3 Eu (1 at 2.52, 1 at 2.60 and 1 at 2.78 Å). O2 has 1 P at 1.55 Å and 2 Eu at 2.42 and 2.47 Å. O3 has 1 P at 1.55 Å and 2 Eu at 2.42 and 2.52 Å. O4 has 1 P at 1.54 Å and 2 Eu at 2.40 and 2.47 Å.", "Formation energy: −2.779 eV per atom, from bcc Eu (space group Im-3m, antiferromagnetic in PBE+D3), black P (space group Cmce; measured enthalpies start from red P or else from white P, which lies higher) and O₂ molecules.", "A moment of about 6 μB marks Eu as trivalent, or nearly so. The real trivalent ion has no moment in its ground state, since its orbital moment, which is left out here, cancels its spin. PBE+D3 also puts its one empty majority-spin 4f level at or just above the Fermi level, which closes any real gap or makes it far too narrow.", "Magnetism: ferromagnetic, with a net moment of 6.00 μB per formula unit (μ₀M = 0.966 T). The moments within atomic spheres, whose radii are about 0.4 of each atom's shortest bond and so grow with it, are Eu 6.06, O1 −0.04, O2 −0.04, O3 −0.05, O4 −0.06 μB.", "This is the lowest state found from 13 collinear starts. On the structure relaxed from parallel spins, rougher runs with fewer k-points give the states these energies in meV per Eu, by the share of Eu–Eu pairs that are opposed: parallel, 0; none at 4.04 Å, half at 4.11 Å, half at 4.30 Å and half at 5.32 Å, +22; all at 4.04 Å, none at 4.11 Å, all at 4.30 Å and all at 5.32 Å, +22; half at 4.04 Å, none at 4.11 Å, all at 4.30 Å and half at 5.32 Å, +24. With each relaxed and with the full k-points, the best other state lies 21 meV per Eu higher. The list leaves out further states, from +27 up.", "Band gap (PBE+D3): none, as the valence and conduction bands overlap, by at least 0.08 eV. The density of states at the Fermi level, averaged over about 0.1 eV, is 1.27 per eV per atom. Its spin polarisation is 100%, in favour of the majority spin. It is a half-metal: the minority spin has a gap of 4.39 eV, with the Fermi level 0.48 eV above the gap's lower edge. But PBE puts europium's filled 4f states too high, which often closes a gap, and makes what is said of the two spins unreliable. The electrons here nearly fill whole bands, so the real crystal may well be a semiconductor."], "on_the_method": {"caveats": ["A moment of about 6 μB marks Eu as trivalent, or nearly so. The real trivalent ion has no moment in its ground state, since its orbital moment, which is left out here, cancels its spin. PBE+D3 also puts its one empty majority-spin 4f level at or just above the Fermi level, which closes any real gap or makes it far too narrow.", "The density of states at the Fermi level, averaged over about 0.1 eV, is 1.27 per eV per atom. Its spin polarisation is 100%, in favour of the majority spin. It is a half-metal: the minority spin has a gap of 4.39 eV, with the Fermi level 0.48 eV above the gap's lower edge. But PBE puts europium's filled 4f states too high, which often closes a gap, and makes what is said of the two spins unreliable."]}}, "run_times": {"this_calculation": ["The learned potential PET-OMat, first guess at the structure, which DFT may not use (24 atoms): 8 s on 4 vCPUs (AMD EPYC).", "PBE+D3 single point (24 atoms, 36 k-points, spin-polarised): 16 s on 4 vCPUs (AMD EPYC).", "PBE+D3 single point, 20 runs (spin-polarised): from 9 s (24 atoms, 72 k-points, light settings) to 59 s (48 atoms, 160 k-points) on 16 vCPUs, summing to 7.5 min.", "PBE+D3 relaxation, 3 runs (spin-polarised): from 61 s (24 atoms, 150 k-points, 6 steps) to 95 s (48 atoms, 72 k-points, 5 steps) on 16 vCPUs, summing to 3.8 min.", "PBE+D3 single point with band energies, 2 runs (24 atoms, 320 k-points, spin-polarised): 27 s (bands at 20 k-points) and 87 s (bands at 241 k-points) on 16 vCPUs.", "s-dftd3, D3 dispersion energies at several volumes (24 atoms): 1 s on 4 vCPUs (AMD EPYC).", "Together these used 3.5 vCPU-hours."]}}